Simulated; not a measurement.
{"formula": "AgCuGeSe3", "space_group": "Cc", "property": "Seebeck coefficient against doping and temperature", "of": {"carriers": "electrons"}, "method": {"name": "Boltzmann equation at a constant relaxation time, on HSE06's bands with spin–orbit coupling, as our own script fitted them to its levels and r²SCAN's", "program": "The DFT code and BoltzTraP2 26.3.1", "known_error": "In our tests on five undoped semimetals at 300 K, it had the wrong sign in two, and missed the measured coefficients by 8 to 79 μV/K, while it gave another, Fe₂VAl, a false gap of about 1 eV. In later tests with the DFT code on ScAs and WSi₂, whose bands overlap by over 1 eV, it had the right signs, and missed their small coefficients by up to 7 μV/K. In our tests on 16 doped crystals with gaps under 1 eV in r²SCAN, it missed 66 measured coefficients by 20 μV/K in the median, and nine in ten by under 70."}, "notes": ["BoltzTraP2 interpolated the bands from 419 k-points that symmetry leaves distinct, and misses further points near the edges by about 3 meV.", "The undoped values hang on the gap, and the coefficient above all on the assumption that electrons and holes have the same relaxation time. At 300 K they hold only for a perfect crystal, since a real one's defects can outnumber so few carriers.", "Each mass is that of one parabolic band with as many electrons and the same conductivity or Seebeck coefficient. Those are of the electrons alone, and count the undoped crystal's own among them.", "The values without an axis are for grains of all orientations side by side. In so low a symmetry the axes are the conductivity's principal ones, which are found anew at each doping and temperature.", "While one sign of carrier conducts, the coefficient depends on how the relaxation time changes with energy, and not on its length. The second set of values has scattering in proportion to the density of states, which in doped crystals missed measurements by more, nearly always falling short, and sometimes had the wrong sign.", "Doping only moves the Fermi level in the static crystal's bands, which is crude at 10²¹ per cm³. Phonon drag and polarons are left out, and whether the crystal can be so doped or so heated isn't calculated.", "The remaining notes are on the crystal's structure and ground state.", "r²SCAN puts Cu's and Ag's filled d levels too high, so such a compound's gap is typically 0.6 to 1.1 eV too narrow, and can close."], "caution": "Some of these results are doubtful; see the notes after them.", "values": {"net_doping_per_cm3": [1e+18, 1e+19, 1e+20, 1e+21], "seebeck_coefficient_microvolt_per_K": {"300 K": [-188, -64, -35, null], "600 K": [-269, -126, -75, null], "900 K": [-179, -182, -114, null]}, "seebeck_coefficient_with_scattering_by_density_of_states_microvolt_per_K": {"300 K": [-137, -18, 42, null], "600 K": [-209, -53, 39, null], "900 K": [-189, -93, 23, null]}, "seebeck_coefficient_by_axis_microvolt_per_K": {"best conducting": {"300 K": [-182, -65, -45, null], "600 K": [-258, -128, -96, null], "900 K": [-128, -188, -141, null]}, "second": {"300 K": [-192, -66, -28, null], "600 K": [-277, -127, -62, null], "900 K": [-214, -183, -99, null]}, "third": {"300 K": [-193, -63, -24, null], "600 K": [-276, -121, -49, null], "900 K": [-230, -172, -77, null]}}, "conductivity_over_relaxation_time_1e18_per_ohm_m_s": {"300 K": [0.28, 2.1, 9.7, null], "600 K": [0.25, 1.9, 9.1, null], "900 K": [0.53, 1.6, 8.2, null]}, "conductivity_over_relaxation_time_by_axis_1e18_per_ohm_m_s": {"best conducting": {"300 K": [0.36, 2.5, 13, null], "600 K": [0.31, 2.3, 13, null], "900 K": [0.72, 2.0, 12, null]}, "second": {"300 K": [0.24, 1.8, 8.7, null], "600 K": [0.21, 1.7, 7.9, null], "900 K": [0.45, 1.4, 6.9, null]}, "third": {"300 K": [0.24, 1.8, 7.2, null], "600 K": [0.21, 1.6, 6.6, null], "900 K": [0.42, 1.3, 5.7, null]}}, "undoped_seebeck_coefficient_microvolt_per_K": {"300 K": -462, "600 K": -228, "900 K": -148}, "undoped_seebeck_coefficient_with_scattering_by_density_of_states_microvolt_per_K": {"300 K": -689, "600 K": -324, "900 K": -205}, "undoped_seebeck_coefficient_by_axis_microvolt_per_K": {"best conducting": {"300 K": -291, "600 K": -124, "900 K": -77}, "second": {"300 K": -598, "600 K": -300, "900 K": -198}, "third": {"300 K": -664, "600 K": -342, "900 K": -226}}, "undoped_conductivity_over_relaxation_time_1e18_per_ohm_m_s": {"300 K": 0.00044, "600 K": 0.071, "900 K": 0.46}, "undoped_conductivity_over_relaxation_time_by_axis_1e18_per_ohm_m_s": {"best conducting": {"300 K": 0.00066, "600 K": 0.1, "900 K": 0.65}, "second": {"300 K": 0.00034, "600 K": 0.057, "900 K": 0.38}, "third": {"300 K": 0.00033, "600 K": 0.055, "900 K": 0.35}}, "undoped_carriers_of_each_sign_per_cm3": {"300 K": 1300000000000000.0, "600 K": 2.5e+17, "900 K": 2.2e+18}, "fermi_level_above_the_conduction_band_bottom_eV": {"300 K": [0.02, 0.15, 0.44, null], "600 K": [-0.04, 0.13, 0.4, null], "900 K": [-0.04, 0.08, 0.35, null]}, "conductivity_mass_in_electron_masses": {"300 K": [0.1, 0.14, 0.29, null], "600 K": [0.12, 0.15, 0.31, null], "900 K": [0.16, 0.18, 0.35, null]}, "seebeck_mass_in_electron_masses": {"300 K": [0.087, 0.1, 0.25, null], "600 K": [0.097, 0.11, 0.28, null], "900 K": [0.12, 0.14, 0.3, null]}, "highest_power_factor_over_relaxation_time_1e10_W_per_m_K2_s": {"300 K": 2.4, "600 K": 8.9, "900 K": 17}, "doping_at_that_power_factor_per_cm3": {"300 K": 2e+20, "600 K": 2e+20, "900 K": 3e+20}, "seebeck_coefficient_at_that_power_factor_microvolt_per_K": {"300 K": -43, "600 K": -79, "900 K": -102}, "with_a_coefficient_of_at_least_100_microvolt_per_K": {"highest_power_factor_over_relaxation_time_1e10_W_per_m_K2_s": {"300 K": 1.0, "600 K": 3.0}, "doping_at_that_power_factor_per_cm3": {"300 K": 2e+18, "600 K": 1e+19}, "seebeck_coefficient_at_that_power_factor_microvolt_per_K": {"300 K": -147, "600 K": -115}}, "gap_of_these_bands_eV": 0.41}, "structure": {"cell": {"a": 7.029, "b": 12.172, "c": 7.079, "beta": 111.36}, "sites": [["Ag", "4a", 0, 0.2505, 0], ["Cu", "4a", -0.0023, 0.0849, 0.4864], ["Ge", "4a", 0.0222, 0.417, 0.5151], ["Se", "4a", 0.3703, 0.0724, 0.6349], ["Se", "4a", 0.3823, 0.4305, 0.6252], ["Se", "4a", 0.4028, 0.2474, 0.103]], "relaxed_in": "r²SCAN", "starting_structure": "a calculated one from the Materials Project"}, "ground_state": {"method": "r²SCAN", "program": "dft", "energy_above_hull_meV_per_atom": 20, "magnetic_order": "none"}, "notes_on_the_results": {"notes": ["The bands are r²SCAN's, corrected by a fit to HSE06's own levels at 63 k-points. Near the edges the fit misses a point that is left out of it by about 20 meV, on average.", "The bands have a gap of 0.41 eV, against a gap of 0.06 eV in r²SCAN with spin–orbit coupling. HSE06 was made self-consistent on a thin k-mesh, which can widen a narrow gap by about 0.05 eV.", "Within 0.3 eV of their bottom, the conduction bands have minima at Γ (one valley). Near the valence band's top the fit misses one of HSE06's own levels by 92 meV.", "The undoped crystal's own electrons and holes change the coefficient by 10 μV/K or more up to 10¹⁸ per cm³ at 600 K and up to 10¹⁸ at 900 K, and the second set's often at heavier doping and lower temperature too. Those values hang on the gap, and on giving electrons and holes the same relaxation time.", "A null Seebeck coefficient at one doping is where the Fermi level would lie over 0.5 eV beyond the gap, which wasn't calculated.", "The highest power factor is sought among the dopings of 10¹⁷ to 10²¹ per cm³ that give the coefficient the carriers' own sign, and leave the Fermi level within 0.5 eV of the gap. At 300, 600 and 900 K it is still rising at one of those limits. At 300 and 600 K its coefficient is under 100 μV/K in size, so the carriers' own conduction of heat would leave a poor thermoelectric."]}, "run_times": {"this_property": ["r²SCAN+SOC single point with band energies, 10 runs (12 atoms, 4×4×4 k-mesh): from 29 s (bands at 9 k-points) to 75 s (bands at 76 k-points) on 16 vCPUs (AMD EPYC), summing to 9.1 min.", "Gaussian-process model of a hybrid's correction to the bands, 5 runs: 3 to 6 s each on 4 vCPUs, summing to 18 s.", "HSE06+SOC single point with band energies, 9 runs (12 atoms, 20 k-points, bands at 6 k-points, light settings): 1.8 to 2.6 min each on 32 vCPUs (AMD EPYC), summing to 19 min.", "BoltzTraP2, band interpolation and Boltzmann transport (12 atoms, 14 bands, 419 irreducible k-points): 18 s on 4 vCPUs (Intel Xeon).", "BoltzTraP2, band interpolation and search for valleys (12 atoms, 14 bands, 419 irreducible k-points): 15 s on 4 vCPUs (Intel Xeon).", "Together these used 13 vCPU-hours."]}}